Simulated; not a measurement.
{"formula": "Zn2MnTeO6", "space_group": "C2/c", "property": "magnetic ground state among collinear orders", "method": {"name": "r²SCAN+U (U = 1.7 eV on Mn)", "program": "dft", "known_error": "On oxides and halides with a U in our tests, it told rightly whether a magnet has a net moment or is an antiferromagnet in 158 of 184, missed measured ordered moments by 0.3 μB on average, and gave an order to 10 of 11 that really have none. Its competing phases and elements may have used one too. Put on one zero, their energies agreed within 0.13 meV per atom in nine of ten, but about one magnetic run in fifty ended in another state."}, "notes": ["The moments are spins alone, and a site's is that within a sphere whose radius is about 0.4 of its atom's shortest bond.", "The values with spin–orbit coupling rest on a further run, with no atom moved and the spins started along c. All the others leave it out.", "In our tests on oxides of divalent Mn or Ni, the gap in r²SCAN with a U was mostly too narrow, by up to 1.8 eV."], "caution": "Some of these results are doubtful; see the notes after them.", "values": {"magnetic_order": "antiferromagnetic", "kind_of_order_is_decided_in_this_method": true, "net_moment_μB_per_formula_unit": 0.0, "site_moments_μB": {"Mn": [4.2, -4.2]}, "with_spin_orbit": {"sizes_of_spin_moments_μB": {"Mn": 4.2}}, "without_it_on_the_same_k_points": {"sizes_of_spin_moments_μB": {"Mn": 4.2}}, "list_of_orders": [{"order": "the ground state's order (spins opposed in all of the Mn–Mn pairs at 3.15 Å, all at 6.01 Å and none at 6.64 Å)", "energy_meV_per_magnetic_atom": -16.1}, {"order": "spins opposed in all of the Mn–Mn pairs at 3.15 Å, half at 6.01 Å and half at 6.64 Å", "energy_meV_per_magnetic_atom": -15.9}, {"order": "spins opposed in all of the Mn–Mn pairs at 3.15 Å, none at 6.01 Å and all at 6.64 Å", "energy_meV_per_magnetic_atom": -15.8}, {"order": "spins opposed in half of the Mn–Mn pairs at 3.15 Å, all at 6.01 Å and half at 6.64 Å", "energy_meV_per_magnetic_atom": -8.3}, {"order": "parallel spins", "energy_meV_per_magnetic_atom": 0}]}, "structure": {"cell": {"a": 9.602, "b": 9.184, "c": 5.418, "beta": 97.12}, "sites": [["Zn", "8f", 0.1822, 0.097, 0.2984], ["Mn", "4e", 0, 0.4146, 0.25], ["Te", "4e", 0, 0.768, 0.25], ["O", "8f", 0.1032, 0.2461, 0.0734], ["O", "8f", 0.1126, 0.3931, 0.6337], ["O", "8f", 0.1264, 0.0906, 0.6381]], "relaxed_in": "r²SCAN+U (U = 1.7 eV on Mn)", "starting_structure": "a calculated one from the Alexandria database"}, "ground_state": {"method": "r²SCAN+U", "program": "dft", "energy_above_hull_meV_per_atom": 13}, "notes_on_the_results": {"notes": ["By their coarse meshes of k-points, the list's energies can be several meV off.", "Spins are opposed in all of the Mn–Mn pairs at 3.13 Å. The spins form alternating (001) layers, 2.7 Å apart.", "This is the lowest state found from ten collinear starts. The list's distances and energies, per Mn, are from rougher runs with fewer k-points, on the structure relaxed from parallel spins. With the two compared states relaxed and with the full k-points, this state lies 17.0 meV per Mn below parallel spins. The list leaves out further states, from −8.1 up."]}}